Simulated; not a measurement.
{"formula": "C12H6N4O2Zn", "space_group": "Pc", "property": "effective masses", "method": {"name": "r²SCAN+rVV10 without spin–orbit coupling or phonons, as the bare bands' conductivity masses, averaged over each edge's carriers at 300 K", "program": "The DFT code and BoltzTraP2 26.3.1"}, "notes": ["A carrier's mass is the harmonic mean over directions.", "The distance to the next band is the least at one k-point, among the states within 0.1 eV of the edge.", "Coordinates of k are in the reciprocal axes of the conventional cell.", "The remaining notes are on the crystal's structure and ground state.", "The gap in r²SCAN+rVV10 is typically 20 to 30% too narrow, by our tests."], "caution": "Some of these results are doubtful; see the notes after them.", "structure": {"cell": {"a": 4.766, "b": 10.628, "c": 10.413, "beta": 100.11}, "sites": [["Zn", "2a", -0.0048, 0.1453, -0.0009], ["C", "2a", 0.0223, 0.041, 0.7297], ["C", "2a", 0.0879, 0.7317, 0.2223], ["C", "2a", 0.1439, 0.5015, 0.2208], ["C", "2a", 0.1538, 0.1503, 0.6805], ["C", "2a", 0.2046, 0.3774, 0.6764], ["C", "2a", 0.2509, 0.3965, 0.1707], ["C", "2a", 0.3404, 0.1382, 0.5892], ["C", "2a", 0.3864, 0.6348, 0.0817], ["C", "2a", 0.4247, 0.4079, 0.0743], ["C", "2a", 0.4509, 0.2434, 0.5403], ["C", "2a", 0.4966, 0.475, 0.5332], ["C", "2a", 0.5352, 0.2932, 0.0195], ["O", "2a", 0.398, 0.1908, 0.0115], ["O", "2a", 0.7757, 0.301, 0.9837], ["N", "2a", 0.8126, 0.0776, 0.3524], ["N", "2a", 0.83, 0.1407, 0.2488], ["N", "2a", 0.9311, 0.0364, 0.8442], ["N", "2a", 0.9605, 0.0691, 0.1692], ["H", "2a", 0.0107, 0.4934, 0.2949], ["H", "2a", 0.2059, 0.3041, 0.2061], ["H", "2a", 0.3986, 0.0457, 0.5583], ["H", "2a", 0.5924, 0.233, 0.4701], ["H", "2a", 0.6355, 0.4672, 0.4616], ["H", "2a", 0.9368, 0.2796, 0.788]], "relaxed_in": "r²SCAN+rVV10", "starting_structure": "a measured one from the Crystallography Open Database"}, "values": {"electron_mass_mₑ": 5.7, "electron_masses_by_direction_mₑ": {"at 3° from c": 2.8, "along b": 7.6, "at 3° from the normal to the bc plane": 23}, "electron_density_of_states_mass_mₑ": 7.2, "effective_density_of_conduction_states_at_300_K_per_cm3": 4.8e+20, "conduction_bottom_at": "zone-boundary point k = (0.5, 0.5, 0)", "distance_to_the_next_conduction_band_eV": 0.03, "hole_mass_mₑ": 2.1, "hole_masses_by_direction_mₑ": {"at 13° from a": 1.1, "at 13° from the normal to the ab plane": 2.0, "along b": 40}, "hole_density_of_states_mass_mₑ": 2.5, "effective_density_of_valence_states_at_300_K_per_cm3": 1e+20, "valence_top_at": "zone-boundary point k = (0.5, 0, 0)", "distance_to_the_next_valence_band_eV": 0.12}, "ground_state": {"method": "r²SCAN+rVV10", "program": "dft", "energy_above_hull_meV_per_atom": 232, "magnetic_order": "none"}, "notes_on_the_results": {"notes": ["HSE06 puts the conduction bottom at zone-boundary point k = (0, 0.5, 0), so the electrons' masses may differ from these."], "on_the_method": {"known_error": "We have no test on bands as narrow as its electrons', whose masses depend strongly on the functional, and whose real carriers often hop as small polarons, while in our tests the holes' masses of nine semiconductors were 13% off HSE06's."}}, "run_times": {"this_property": ["r²SCAN+rVV10 single point with band energies, 5 runs (50 atoms, 20 k-points): from 26 s (bands at 38 k-points) to 2.1 min (bands at 320 k-points) on 16 vCPUs (AMD EPYC), summing to 7.0 min.", "BoltzTraP2, band interpolation and Boltzmann transport (50 atoms, 4 bands, 496 irreducible k-points): 4 s on 4 vCPUs (Intel Xeon).", "Together these used 1.9 vCPU-hours."]}}